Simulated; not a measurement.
{"formula": "Sr2PbSe3", "space_group": "Immm", "property": "Bader charges", "method": {"name": "r²SCAN+rVV10, with Bader's analysis of the density", "program": "our DFT code", "known_error": "In our tests on over 100 crystals, our DFT code's and VASP's mean charges of an element differed by 0.01 e in the median, and by about 0.3 e at most, in perchlorates, where our DFT code's match a calculation with all the electrons."}, "notes": ["A Bader charge is not an oxidation state: in a salt it's usually smaller, and in an alloy it also counts how the atoms share the space.", "Our own script averages the atoms' charges, and gives any maximum of the density on a bond between two like atoms of a non-metal or metalloid to those atoms.", "The values leave out spin–orbit coupling.", "The remaining notes are on the crystal's structure and ground state.", "The gap in r²SCAN+rVV10 is typically 20 to 30% too narrow, by our tests.", "With spin–orbit coupling a gap in r²SCAN+rVV10 is usually too narrow, so it needn't be nearer the real one than the gap without."], "structure": {"cell": {"a": 4.393, "b": 6.203, "c": 13.21}, "sites": [["Sr", "4i", 0, 0, 0.3344], ["Pb", "2a", 0, 0, 0], ["Se", "2d", 0.5, 0, 0.5], ["Se", "4j", 0.5, 0, 0.1669]], "relaxed_in": "r²SCAN+rVV10", "starting_structure": "a calculated one from the Alexandria database"}, "values": {"mean_charges_e": {"Sr": 1.5, "Pb": 0.96, "Se": -1.32}, "mean_basin_volumes_Å3": {"Sr": 19.4, "Pb": 26.2, "Se": 38.3}}, "ground_state": {"method": "r²SCAN+rVV10", "program": "our DFT code", "energy_above_hull_meV_per_atom": 8, "magnetic_order": "none"}, "run_times": {"this_property": ["Our DFT code, r²SCAN+rVV10 single point with Bader charges (6 atoms, 192 k-points): 10 s on 4 vCPUs (AMD EPYC)."]}}